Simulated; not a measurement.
{"formula": "Bi6SnO12", "space_group": "R-3", "property": "Mössbauer parameters", "of": {"nucleus": "119Sn"}, "method": {"name": "r²SCAN", "program": "dft", "known_error": "In our tests its isomer shifts missed 27 measured ones by 0.12 mm/s on average, and its splittings were typically a quarter off, and too large for tin(II)."}, "notes": ["The parameters are for atoms at rest. Velocities are for the γ ray of 23.87 keV. The splitting has the sign of eQVzz, for the excited level's tabulated quadrupole moment Q of −132 mb (Stone, IAEA, INDC(NDS)-0833, 2021).", "The hyperfine field rests on the calculated magnetic order, leaves out its orbital and dipolar parts, and isn't given as a value. At Sb in Pd₂MnSb it was 15% too large (Phys. Rev. C 13, OSTI 7362589).", "The isomer shift is against CaSnO₃ or SnO₂, from the density at the nucleus by a straight line that is fitted to the measured shifts of 27 sites. How well it ranks similar crystals hasn't been tested.", "Spin–orbit coupling is left out, which can move the gradients at and beside Bi and Sn. In our tests it moved some heavy elements' by next to nothing, and Bi's in Bi₂Se₃ by over half.", "The gradients are those of the magnetic state, whose order, uneven filling of the orbitals or slight distortion can give a site a gradient or an asymmetry that the structure's symmetry forbids.", "The remaining notes are on the crystal's structure and ground state.", "Without a U, r²SCAN can turn an insulating oxide or halide with moments into a metal.", "r²SCAN can give a metal moments that are too large, or that the real one lacks, and can choose the wrong order."], "caution": "The crystal's structure or ground state is in some doubt; see the notes after the results.", "values": {"sites": {"Sn": {"isomer_shift_mm_per_s": 0.16, "quadrupole_splitting_mm_per_s": -0.28, "Vzz_1e21_V_per_m2": 3.42, "asymmetry": 0, "Vzz_axis": "along c", "contact_hyperfine_field_T": null}}}, "structure": {"cell": {"a": 10.21, "c": 9.534}, "sites": [["Bi", "18f", 0.0478, 0.2482, 0.6634], ["Sn", "3a", 0, 0, 0], ["O", "18f", 0.0387, 0.2078, 0.385], ["O", "18f", 0.0458, 0.1911, 0.8851]], "relaxed_in": "r²SCAN", "starting_structure": "a calculated one from the Alexandria database"}, "ground_state": {"method": "r²SCAN", "program": "dft", "energy_above_hull_meV_per_atom": 96, "magnetic_order": "ferromagnetic", "kind_of_order_is_decided_in_this_method": false}, "notes_on_the_results": {"notes": ["At Sn the calculation gives a contact hyperfine field of −12.2 T, counted as positive along the crystal's net spin moment.", "By Löwdin's projections, Sn's valence shell holds 0.86 s and 1.50 p electrons, of which the p orbital along the axis of Vzz holds 0.49 electrons, and the two across it 0.51 each on average. These counts move charge from anions to cations, so they compare only between sites with like neighbours, and to about 0.03 electron. In our tests an imbalance of under 0.2 electron followed the gradient poorly. In a few test crystals an s electron was worth about +3.6 mm/s of shift, and a p electron −0.4.", "The remaining notes are on the crystal's structure and ground state.", "The magnetic order is undecided, since the lowest states are too close to rank with confidence.", "The ground state's Fermi level lies about 0.4 eV below a gap of about 2.8 eV, with 2 holes between them for every 19 atoms.", "By the formula's charges, its Bi has a partly filled s shell, so in the real crystal those ions may split into two valences, and have no moments. In our tests the lowest forms of BaBiO₃, SrBiO₃ and BiO₂ had two Bi sites and no moments."]}, "run_times": {"this_property": ["r²SCAN single point with electric field gradients, 2 runs (19 atoms, spin-polarised): 33 s (325 k-points) and 93 s (800 k-points) on 16 vCPUs (AMD EPYC).", "r²SCAN single point (19 atoms, 325 k-points, spin-polarised): 51 s on 16 vCPUs (AMD EPYC).", "Together these used 47 vCPU-minutes."]}}